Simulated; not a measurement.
{"formula": "TiFeRuGe", "space_group": "F-43m", "property": "vacancy", "of": {"defect": "Ti vacancy", "charge": 0}, "method": {"name": "r²SCAN supercell, relaxed in a fixed cell", "program": "dft", "known_error": "In 25 pure metals the vacancy's energy was 0.3 eV from the measured one on average and up to 1.1 eV off, and five vacancies other than O's in compounds with a gap were 0.2 to 1.1 eV too low; no alloy or metallic compound was checked, and of magnetic compounds only two oxides, whose O vacancies were 0.3 and 0.9 eV too high."}, "notes": ["Only the neutral defect was calculated, though in a crystal with a gap a charged one may cost less.", "The remaining notes are on the crystal's structure and ground state.", "r²SCAN puts the magnetic metals Cr, Fe and Co too low in energy beside many of their compounds, so one that has been made can seem unstable, most of all where that element is among its competing phases.", "In an intermetallic compound, boride, carbide or silicide of a transition metal, the gap in r²SCAN can be too wide as well as too narrow."], "structure": {"cell": {"a": 5.907}, "sites": [["Ti", "4a", 0, 0, 0], ["Fe", "4c", 0.25, 0.25, 0.25], ["Ru", "4d", 0.75, 0.75, 0.75], ["Ge", "4b", 0.5, 0.5, 0.5]], "relaxed_in": "r²SCAN", "starting_structure": "a calculated one from the Open Quantum Materials Database"}, "values": {"formation_energy_with_its_atom_put_in_its_element_eV": null, "element_as": null, "change_of_net_moment_muB": null}, "ground_state": {"method": "r²SCAN", "program": "dft", "energy_above_hull_meV_per_atom": 84, "magnetic_order": "none"}, "notes_on_the_results": {"notes": ["Its energy isn't settled. The electrons or holes that it frees crowd the bands of so small a supercell, which can make its energy far too high. In a supercell of 64 atoms that repeats every 10.2 Å, the calculation gave 3.01 eV for the vacancy, against ω-Ti (space group P6/mmm, lower in r²SCAN than its usual form). That is after 1.56 eV was taken off, by an estimate, for electrons or holes that crowd the bands. A lone vacancy's energy in this crystal may be very different, so nothing here counts as a value. A learned potential (PET-OMat) gave DFT its first guess."]}, "run_times": {"this_property": ["The learned potential PET-OMat, relaxations of a supercell with a vacancy (63 atoms, 1 defect position): 33 s on 16 vCPUs (Intel Xeon).", "r²SCAN relaxation in a fixed cell, 5 runs (3×3×3 k-mesh): from 21 s (63 atoms, 4 steps) to 1.7 min (63 atoms, spin-polarised, 6 steps) on 16 vCPUs, summing to 4.6 min.", "r²SCAN single point, 3 runs (63 atoms): from 19 s (4×4×4 k-mesh) to 75 s (3×3×3 k-mesh, spin-polarised) on 16 vCPUs, summing to 2.2 min.", "r²SCAN single point, 2 runs: 7 s (4 atoms, 432 k-points) and 2.2 min (63 atoms, 3×3×3 k-mesh) on 4 vCPUs (Intel Xeon).", "Together these used 2.1 vCPU-hours.", "Its runs, timed or not, include those on the perfect crystal, but not any shared ones behind its element's energy."]}}